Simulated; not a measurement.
{"formula": "SrZr0.75Hf0.25O3", "space_group": "Pnma", "property": "random alloy", "of": {"alloy": "SrZr1-xHfxO3", "x": 0.25}, "method": {"name": "r²SCAN on a special quasirandom cell of 120 atoms, at 0 K and without the entropy of mixing; the gap is HSE06's without spin–orbit coupling, self-consistent on one k-point, plus what a dense mesh adds in the end members, and with degenerate band edges averaged", "program": "The DFT code, and icet 4.0 for the arrangement", "known_error": "In our tests on crystals other than halides to which it gave 4 to 6 eV, HSE06 missed 14 measured band gaps by 0.4 eV on average, nearly always too narrow, and 28 edges of absorption by as much, either way; in 15 alloys, mostly of tetrahedral semiconductors, its bowing was 0.2 eV off on average."}, "notes": ["In our tests two codes' mixing energies differed by up to 1.3 meV per atom, which here would be 0.03 eV in the interaction parameter.", "The distances are means over each shared site's 6 nearest atoms.", "The formation energy is relative to fcc Sr (ferromagnetic in r²SCAN, unlike the real metal; the moments lower that metal by about 8 meV per Sr atom), hcp Hf, ω-Zr (lower in r²SCAN than its usual form) and O₂ molecules.", "Coordinates of k are in the reciprocal axes of the conventional cell."], "caution": "Some of these results are doubtful; see the notes after them.", "values": {"band_gap_eV": 5.41, "band_gap_with_spin_orbit_eV": 5.4, "gap_type": null, "valence_top_at": "near k = (0.5, 0.03, 0.5)", "conduction_bottom_at": "Γ", "least_direct_gap_eV": 5.44, "bowing_at_this_x_eV": 0.22, "end_members_gaps_in_this_structure_eV": {"SrZrO3": 5.31, "SrHfO3": 5.86}, "mixing_energy_meV_per_atom": 0.2, "interaction_parameter_eV_per_shared_site": 0.005, "formation_energy_eV_per_atom": -3.607, "density_g_per_cm3": 5.97, "volume_Å3_per_atom": 13.83, "volume_above_vegards_law_percent": 0.0, "mean_nearest_neighbour_distances_Å": {"Zr–O": 2.1, "Hf–O": 2.09}}, "structure": {"cell": {"a": 5.83, "b": 8.197, "c": 5.788}, "sites": [["Sr", "4c", 0.0294, 0.25, 0.4936], [{"Zr": 0.75, "Hf": 0.25}, "4a", 0, 0, 0], ["O", "4c", 0.4823, 0.25, 0.5732], ["O", "8d", 0.2154, 0.5385, 0.7153]], "relaxed_in": "r²SCAN", "starting_structure": "one between the relaxed SrZrO3 and SrHfO3, both begun in the structure of SrZrO3, which is a measured one from the Crystallography Open Database"}, "ground_state": {"method": "r²SCAN", "program": "dft", "energy_above_hull_meV_per_atom": 0}, "notes_on_the_results": {"notes": ["The direct and indirect gaps are too close to tell which is the smaller.", "The structure is the supercell's average, in SrZrO3's symmetry, and the atoms lie up to 0.03 Å from its sites. A learned potential took the relaxation's first steps, and DFT finished it.", "Another structure of this formula, one built by analogy with a form of Sr₄Zr₃TiO₁₂, in space group P-1, is level with the crystal, and has nearly the same volume."]}, "run_times": {"this_property": ["r²SCAN single point, 2 runs (20 atoms): 14 s (150 k-points) and 18 s (36 k-points, spin-polarised) on 4 vCPUs.", "r²SCAN relaxation (20 atoms, 36 k-points, 4 steps): 3 s on one H100 GPU.", "r²SCAN single point with band energies, 6 runs: from 7 s (20 atoms, 6 k-points, bands at 3 k-points) to 6.9 min (120 atoms, 1 k-point, bands at 4 k-points) on 4 vCPUs, summing to 8.0 min.", "The learned potential PET-MAD, first guess at the structure, which DFT may not use (20 atoms): 17 s on 4 vCPUs (AMD EPYC).", "r²SCAN single point, 4 runs (20 atoms): from 23 s (48 k-points) to 35 s (150 k-points) on 4 vCPUs (Intel Xeon), summing to 1.9 min.", "r²SCAN relaxation (20 atoms, 36 k-points, 4 steps): 23 s on 4 vCPUs (Intel Xeon).", "r²SCAN relaxation (120 atoms, 2×2×2 k-mesh, 4 steps): 53 s on 16 vCPUs (AMD EPYC).", "r²SCAN single point with band energies (20 atoms, 36 k-points, bands at 72 k-points): 11 s on 16 vCPUs (Intel Xeon).", "r²SCAN single point with band energies (20 atoms, 36 k-points, bands at 15 k-points): 23 s on 4 vCPUs (Intel Xeon).", "The learned potential PET-MAD, relaxations of the shaken end members, with the choice of their supercell (120 atoms): 60 s on 4 vCPUs (AMD EPYC).", "HSE06 single point with band energies, 4 runs (20 atoms, bands at 3 k-points): from 18 s (24 k-points) to 72 s (6 k-points) on 16 vCPUs (Intel Xeon), summing to 3.2 min.", "icet and the learned potential PET-MAD, search for a special quasirandom structure, and its relaxation to start DFT from (120 atoms): 40 s on 4 vCPUs (AMD EPYC).", "r²SCAN+SOC single point with band energies, 2 runs (20 atoms, 6 k-points, bands at 3 k-points): 20 to 25 s each on 4 vCPUs (Intel Xeon).", "r²SCAN+SOC single point with band energies (120 atoms, 1 k-point, bands at 2 k-points): 6.3 min on 16 vCPUs (Intel Xeon).", "HSE06 single point with unfolded bands, 2 runs (120 atoms, 1 k-point): 22 min (bands at 1 k-point) and 46 min (bands at 2 k-points) on 16 vCPUs (Intel Xeon).", "Together these used 22 vCPU-hours and 3 s of an H100.", "Its runs, timed or not, include those on its pure end members."]}}